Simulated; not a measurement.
{"formula": "Pd6AuSb", "space_group": "P4/mmm", "property": "electric field gradients and quadrupole couplings", "method": {"name": "r²SCAN", "program": "our DFT code", "known_error": "These runs use's own PAW data, which differ from the ground state's."}, "notes": ["The gradients are for atoms at rest. Vzz is the tensor's principal value of largest size. A coupling is the size of eQVzz/h, for the isotope's tabulated quadrupole moment Q (Stone, IAEA, INDC(NDS)-0833, 2021). A site's number counts its element's sites in the structure's order.", "Spin–orbit coupling is left out, which can move the gradients at and beside Au and Sb. In our tests it moved some heavy elements' by next to nothing, and Bi's in Bi₂Se₃ by over half."], "caution": "Some of these results are doubtful; see the notes after them.", "values": {"sites": {"Pd1": {"Vzz_1e21_V_per_m2": 5.85, "asymmetry": 0.52, "isotope": "105Pd", "quadrupole_coupling_size_MHz": 93.4, "highest_NQR_line_MHz": 26.8}, "Pd2": {"Vzz_1e21_V_per_m2": -3.57, "asymmetry": 0.01, "isotope": "105Pd", "quadrupole_coupling_size_MHz": 57.0, "highest_NQR_line_MHz": 17.1}, "Au": {"Vzz_1e21_V_per_m2": -0.77, "asymmetry": 0.0, "Vzz_axis": "along c", "isotope": "197Au", "quadrupole_coupling_size_MHz": 10.2, "highest_NQR_line_MHz": 5.12}, "Sb": {"Vzz_1e21_V_per_m2": -0.47, "asymmetry": 0.0, "isotope": "121Sb", "quadrupole_coupling_size_MHz": 6.23, "highest_NQR_line_MHz": 1.87}}}, "structure": {"cell": {"a": 5.624, "c": 4.005}, "sites": [["Pd", "2e", 0, 0.5, 0.5], ["Pd", "4j", 0.252, 0.252, 0], ["Au", "1b", 0, 0, 0.5], ["Sb", "1d", 0.5, 0.5, 0.5]], "relaxed_in": "r²SCAN", "starting_structure": "a guess, made by putting other elements into another crystal's structure, and relaxing or resizing it with learned potentials"}, "ground_state": {"method": "r²SCAN", "program": "our DFT code", "energy_above_hull_meV_per_atom": 11, "magnetic_order": "none"}, "notes_on_the_results": {"notes": ["By Löwdin's projections in our DFT code, Au's d orbitals hold 9.70 electrons, and dxy + dx²−y² − (dxz + dyz)/2 − dz² is −0.01, with z along the axis of Vzz. These counts move charge from anions to cations, so they compare only between sites with like neighbours, and to about 0.03 electron. A positive imbalance makes Vzz more positive, but uneven p orbitals, which aren't counted, often outweigh it.", "The gradient at Pd1 and Pd2 is what is left of large parts that cancel. In our repeats of gradients over 0.3 × 10²¹ V/m² that passed our other checks, our DFT code's and VASP's sizes differed by over a quarter at 3 of 36 sites of Pd.", "The gradient at Au is less sure than the known error says. Those of linear gold(I) were 11 to 38% too small, and those of square-planar gold(III) up to 1.9 mm/s off, most of all where the measured one is near zero.", "At Pd1, Pd2 and Sb, a coarser mesh of k-points may change the gradient by up to a quarter, or by 0.04 × 10²¹ V/m² where it is small.", "The remaining notes are on the crystal's structure and ground state.", "Learned potentials relaxed some other structures of this formula and put them higher, and DFT didn't calculate them, so one may still be lower."]}, "run_times": {"this_property": ["Our DFT code, r²SCAN single point with electric field gradients (8 atoms, 3,146 k-points): 44 s on 4 vCPUs (Intel Xeon).", "Our DFT code, r²SCAN single point with electric field gradients on a coarser k-mesh as a check (8 atoms, 1,408 k-points): 42 s on 4 vCPUs (Intel Xeon).", "Our DFT code, r²SCAN single point (8 atoms, 686 k-points): 26 s on 4 vCPUs (AMD EPYC).", "Together these used 7.5 vCPU-minutes."]}}